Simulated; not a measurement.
{"subject": "A step of wet etching: the Si–N bond of Si(NH₂)F₂–NHSiH₃, attacked in water by H₃PO₄ with H₃O⁺, with 3 further water molecules", "context": "The cluster is a free molecule that stands for one site of silicon nitride, with no lattice to hold it. The etchant is met in hot phosphoric acid. Clusters and etchants are crossed systematically, so this needn't be a workable etch, and one step's rate isn't a film's etch rate.", "cluster_smiles": "N[Si:1](F)(F)[NH:2][SiH3]", "etchant_smiles": "[OH:3]P(O)(O)=O.[OH3+]", "numbered_atoms": "1 is the centre, 2 leaves it, and 3 or an atom like it attacks. Protons on N, O, S and halogens are free to move, so the names are of the starting forms.", "total_charge": 1, "method": {"search": "A learned potential (OrbMol-v2), with a correction for the solvent that we fitted to DFT, searched at random for the complexes, intermediates and saddles, with protons passing directly or by way of the other molecules. It kept only paths on which the named etchant breaks the named bond, though a water may bind the centre too, and which leave the cluster's other bonds whole. So an attack by another of the molecules, on another bond or on a capping group may be faster. Most of that search ran on a quicker network that we taught to copy the potential, which then refined the lowest. All structures are closed shells, so no path by way of radicals, or of the solid's own electrons and holes, was searched.", "structures_and_vibrations": "B3LYP-D4 in PySCF, in a C-PCM continuum of water with SMD's radii (but at least 2 Å for metals), then converged the lowest candidates, followed each saddle downhill to both its ends by relaxations in short steps, and gave the vibrations, by differences of its forces. Its basis is def2-SVP on H to F, and def2-TZVP on heavier atoms without the main groups' f functions, with diffuse functions on N, chalcogens and halogens. Every structure, vibration and energy here is from DFT or beyond. ", "energies": "Final energies are single points by PySCF, in the def2-TZVPD basis with density fitting, in SMD's continuum of water at 25 °C, with SMD18's radii for Br and I and at least 2 Å for each metal. Elements past Kr have def2's scalar-relativistic core potentials, and there is no other relativity, no spin–orbit coupling and no counterpoise correction. The second continuum is C-PCM, with 1.2 times the van der Waals radii (1.32 Å for H, and at least 2.4 Å for metals) and no surface tensions. The values in a vacuum are on the same structures. There most ions with two or more negative charges don't bind their last electrons, which only the basis holds in. CCSD(T) is a composite estimate of its basis limit in a vacuum, with ωB97M-V's solvation energy added: Hartree–Fock in quadruple zeta, MP2's correlation extrapolated from triple and quadruple zeta (both by PySCF), and Psi4's DLPNO-CCSD(T) less its local MP2 in triple zeta, with its normal cut-offs, but for a tight one on pairs and looser ones on triples. The bases are jun-cc-pV(n+d)Z for H, B to F and Al to Cl, cc-pwCVnZ for the d block, and aug-cc-pwCVnZ less its highest diffuse shell for the heavier p block, with core potentials from Cu on. The d block's outer cores and the heavier p block's d shells are correlated, and other cores are frozen. On 14 small reactions of ours, the local approximation was 0.014 eV (0.6% of their mean size) from canonical CCSD(T) on average, and at most 0.04 eV (3%), and bound every complex a little too weakly.", "charges_and_bond_orders": "Charges, Wiberg's bond orders (both in intrinsic atomic orbitals) and frontier levels are ωB97M-V's in SMD. Atoms are numbered by their lines in that point's own structure, and angles are in degrees.", "free_energies": "A free energy adds to each method's energy the zero-point and thermal terms of a rigid rotor and harmonic oscillator, with Grimme's free-rotor entropy for soft modes, at 1 mol/L. Each state is the lowest arrangement that was found for it, with no symmetry number or entropy of conformers, so values are for one bond. Changes of conformer and of hydrogen bonds, the moves of protons away from an intermediate's centre or within the reactants' and products' complexes, and a metal's uptake of water are all taken to be fast.", "barriers_and_rates": "The barrier is the largest rise in free energy along the path, from the separate reactants, their complex, or any intermediate that is reached before that rise's top. B3LYP-D4, with estimated thermal terms, judges which minima off the path are so reached. But where such a minimum seemed deep enough to raise the barrier, and its way in lay within about 30 kJ/mol of that top, ωB97M-V at 25 °C settles it for all methods. Every method's barrier is along the path that is lowest by ωB97M-V, which needn't be its own lowest. Rates are Eyring's, with no tunnelling or recrossing. The continuum is that of pure water at 25 °C at every temperature, which is a rough stand-in for a hot or concentrated bath, and its own entropy is counted in the energy. Bringing molecules together costs a gas's entropy here, so a barrier from the separate reactants probably grows too fast with temperature, by roughly 15 kJ/mol in 100 K, and these rates give no reliable activation energy."}, "known_errors": "These calculations missed their check against measurements, in every method. On 31 measured rates of molecules in water, ωB97M-V's barriers are 13 kJ/mol (17%) off on average, which is over a hundredfold in rate. It orders 49 of 53 clearly different pairs of molecules' rates rightly, but its differences are about as far off as the measured ones are large. Against 19 etch rates of Si, Ge and their compounds, each taken as one site's barrier, it's 27 kJ/mol (30%) off, and orders only 16 of 21 clear pairs rightly, so it doesn't predict selectivities. Its 22 activation energies are 30 kJ/mol (51%) too low on average. No molecule tested an oxidation, fluoride's attack on Si, or any bond of Si or Ge but Si–O, and nothing tested HfO₂, ZrO₂, a low-k film or any III–V compound but AlN. For Si–N bonds, ωB97M-V's barriers are 38 kJ/mol (40%) too low on average against six etch rates of silicon nitride, and they wrongly make it faster than silica in dilute HF. In our own tests, three new searches in place of the one, with an earlier and less thorough way of following them up, moved 102 barriers by 4 kJ/mol (6%) on average, 13 of them by over 10, and by at most 26. Converging and vibrating the structures again in a triple-zeta basis on every atom moved 21 smaller cases' barriers by 1.2 kJ/mol (1.4%) on average, and by at most 4. The forces leave out the grid's response. Adding it, on a finer grid, moved 34 structures' free energies by 0.3 kJ/mol on average (0.4% of a typical barrier), and by at most 3.", "separate_reactants": {"about": "The zero of every level is the cluster alone at 1 mol/L, and the etchant together with its waters at 1 mol/L, each in the continuum. That leaves out the coming together of H₃PO₄ and H₃O⁺ from a dilute bath, whose free energy is +10 kJ/mol by ωB97M-V at 1 mol/L, from three waters round each. The etchant's waters are arranged as in a further search, for forms with fewer hydrogen bonds, whose softer vibrations lower the free energy. ", "cluster": {"centre": "Si2", "centre's_charge": 1.97, "centre's_neighbours": [{"atoms": "Si2–N5", "group": "NH(Si), which leaves", "length_ang": 1.686, "bond_order": 0.83, "charge": -1.21, "hydrogen_bonds_accepted": 0}, {"atoms": "Si2–N1", "group": "NH₂", "length_ang": 1.676, "bond_order": 0.87, "charge": -1.06, "hydrogen_bonds_accepted": 0, "angle_from_the_leaving_atom": 112}, {"atoms": "Si2–F3", "group": "F", "length_ang": 1.616, "bond_order": 0.62, "charge": -0.59, "hydrogen_bonds_accepted": 0, "angle_from_the_leaving_atom": 107}, {"atoms": "Si2–F4", "group": "F", "length_ang": 1.615, "bond_order": 0.62, "charge": -0.59, "hydrogen_bonds_accepted": 0, "angle_from_the_leaving_atom": 114}], "highest_filled_eV": -10.246, "lowest_empty_eV": 0.798}, "etchant_with_its_waters": {"molecules": "H₄PO₄⁺ + 4 H₂O", "highest_filled_eV": -12.009, "imaginary_modes_counted_as_real_per_cm": ["22i"]}}, "mechanism": "associative: the centre takes a new group, and the bond breaks afterwards", "lowest_path_found": [{"point": "the reactants' complex", "molecules": "Si₂H₇N₂F₂⁺ + H₃PO₄ + 4 H₂O", "free_energy_at_25_C_kJ_per_mol": {"ωB97M-V": 26.0, "PBE0-D3(BJ)": 15.3, "r²SCAN-D4": 18.6, "LC-ωPBE-D3(BJ)": 26.8, "ωB97M-V in C-PCM": 29.3}, "energy_without_thermal_terms_by_ωB97M-V_kJ_per_mol": -66.6, "centre": "Si2", "centre's_charge": 2.02, "centre's_neighbours": [{"atoms": "Si2–N5", "group": "NH(Si), which leaves", "length_ang": 1.656, "bond_order": 0.91, "charge": -1.22, "hydrogen_bonds_accepted": 0}, {"atoms": "Si2–N1", "group": "NH₃", "length_ang": 1.782, "bond_order": 0.62, "charge": -0.83, "hydrogen_bonds_accepted": 0, "angle_from_the_leaving_atom": 111}, {"atoms": "Si2–F3", "group": "F", "length_ang": 1.596, "bond_order": 0.66, "charge": -0.56, "hydrogen_bonds_accepted": 0, "angle_from_the_leaving_atom": 117}, {"atoms": "Si2–F4", "group": "F", "length_ang": 1.592, "bond_order": 0.67, "charge": -0.56, "hydrogen_bonds_accepted": 0, "angle_from_the_leaving_atom": 113}]}, {"point": "saddle 1", "what": "Between the two ends of its descents, Si2–O7 forms.", "unstable_mode_per_cm": "27i", "that_mode_mostly_changes": ["Si2–O7"], "free_energy_at_25_C_kJ_per_mol": {"ωB97M-V": 32.7, "PBE0-D3(BJ)": 24.1, "r²SCAN-D4": 26.4, "LC-ωPBE-D3(BJ)": 35.1, "ωB97M-V in C-PCM": 31.3}, "energy_without_thermal_terms_by_ωB97M-V_kJ_per_mol": -60.0, "centre": "Si2", "centre's_charge": 2.02, "centre's_neighbours": [{"atoms": "Si2–N5", "group": "NH(Si), which leaves", "length_ang": 1.658, "bond_order": 0.9, "charge": -1.21, "hydrogen_bonds_accepted": 0}, {"atoms": "Si2–N1", "group": "NH₃", "length_ang": 1.796, "bond_order": 0.6, "charge": -0.83, "hydrogen_bonds_accepted": 0, "angle_from_the_leaving_atom": 114}, {"atoms": "Si2–F3", "group": "F", "length_ang": 1.59, "bond_order": 0.67, "charge": -0.56, "hydrogen_bonds_accepted": 0, "angle_from_the_leaving_atom": 112}, {"atoms": "Si2–F4", "group": "F", "length_ang": 1.593, "bond_order": 0.66, "charge": -0.56, "hydrogen_bonds_accepted": 0, "angle_from_the_leaving_atom": 115}, {"atoms": "Si2–O7", "group": "O(P)", "length_ang": 3.359, "bond_order": 0, "charge": -1.03, "hydrogen_bonds_accepted": 2, "angle_from_the_leaving_atom": 58}]}, {"point": "intermediate 1", "what": "an adduct", "molecules": "Si₂H₉PN₂O₄F₂ + H₃O⁺ + 3 H₂O", "free_energy_at_25_C_kJ_per_mol": {"ωB97M-V": -27.2, "PBE0-D3(BJ)": -29.9, "r²SCAN-D4": -31.3, "LC-ωPBE-D3(BJ)": -28.3, "ωB97M-V in C-PCM": -15.3}, "energy_without_thermal_terms_by_ωB97M-V_kJ_per_mol": -123.7, "centre": "Si2", "centre's_charge": 1.92, "centre's_neighbours": [{"atoms": "Si2–N5", "group": "NH(Si), which leaves", "length_ang": 1.701, "bond_order": 0.82, "charge": -1.19, "hydrogen_bonds_accepted": 0}, {"atoms": "Si2–N1", "group": "NH₃", "length_ang": 1.949, "bond_order": 0.46, "charge": -0.77, "hydrogen_bonds_accepted": 0, "angle_from_the_leaving_atom": 92}, {"atoms": "Si2–F3", "group": "F", "length_ang": 1.646, "bond_order": 0.57, "charge": -0.58, "hydrogen_bonds_accepted": 1, "angle_from_the_leaving_atom": 123}, {"atoms": "Si2–F4", "group": "F", "length_ang": 1.634, "bond_order": 0.59, "charge": -0.59, "hydrogen_bonds_accepted": 0, "angle_from_the_leaving_atom": 124}, {"atoms": "Si2–O7", "group": "O(P)", "length_ang": 1.753, "bond_order": 0.53, "charge": -0.96, "hydrogen_bonds_accepted": 0, "angle_from_the_leaving_atom": 92}]}, {"point": "saddle 2", "what": "Between the two ends of its descents, H18 moves from O12 to N5.", "unstable_mode_per_cm": "883i", "that_mode_mostly_changes": ["N5–H18", "O12–H18"], "free_energy_at_25_C_kJ_per_mol": {"ωB97M-V": 3.1, "PBE0-D3(BJ)": -6.3, "r²SCAN-D4": -10.7, "LC-ωPBE-D3(BJ)": -2.6, "ωB97M-V in C-PCM": 7.6}, "energy_without_thermal_terms_by_ωB97M-V_kJ_per_mol": -91.2, "centre": "Si2", "centre's_charge": 1.94, "centre's_neighbours": [{"atoms": "Si2–N5", "group": "NH(Si), which leaves", "length_ang": 1.78, "bond_order": 0.68, "charge": -1.08, "hydrogen_bonds_accepted": 1}, {"atoms": "Si2–N1", "group": "NH₃", "length_ang": 1.854, "bond_order": 0.56, "charge": -0.78, "hydrogen_bonds_accepted": 0, "angle_from_the_leaving_atom": 128}, {"atoms": "Si2–F3", "group": "F", "length_ang": 1.671, "bond_order": 0.54, "charge": -0.63, "hydrogen_bonds_accepted": 0, "angle_from_the_leaving_atom": 92}, {"atoms": "Si2–F4", "group": "F", "length_ang": 1.694, "bond_order": 0.49, "charge": -0.63, "hydrogen_bonds_accepted": 0, "angle_from_the_leaving_atom": 89}, {"atoms": "Si2–O7", "group": "O(P)", "length_ang": 1.671, "bond_order": 0.67, "charge": -0.96, "hydrogen_bonds_accepted": 0, "angle_from_the_leaving_atom": 118}], "other_changing_bonds": [{"atoms": "N5–H18", "length_ang": 1.351, "bond_order": 0.37}, {"atoms": "O12–H18", "length_ang": 1.183, "bond_order": 0.46}]}, {"point": "intermediate 2", "what": "an adduct", "molecules": "Si₂H₁₀PN₂O₄F₂⁺ + 4 H₂O", "free_energy_at_25_C_kJ_per_mol": {"ωB97M-V": -34.1, "PBE0-D3(BJ)": -38.0, "r²SCAN-D4": -38.9, "LC-ωPBE-D3(BJ)": -37.1, "ωB97M-V in C-PCM": -34.7}, "energy_without_thermal_terms_by_ωB97M-V_kJ_per_mol": -135.0, "centre": "Si2", "centre's_charge": 1.97, "centre's_neighbours": [{"atoms": "Si2–N5", "group": "NH₂(Si), which leaves", "length_ang": 1.922, "bond_order": 0.5, "charge": -0.93, "hydrogen_bonds_accepted": 0}, {"atoms": "Si2–N1", "group": "NH₃", "length_ang": 1.877, "bond_order": 0.53, "charge": -0.77, "hydrogen_bonds_accepted": 0, "angle_from_the_leaving_atom": 177}, {"atoms": "Si2–F3", "group": "F", "length_ang": 1.623, "bond_order": 0.61, "charge": -0.58, "hydrogen_bonds_accepted": 0, "angle_from_the_leaving_atom": 88}, {"atoms": "Si2–F4", "group": "F", "length_ang": 1.62, "bond_order": 0.62, "charge": -0.58, "hydrogen_bonds_accepted": 0, "angle_from_the_leaving_atom": 89}, {"atoms": "Si2–O7", "group": "O(P)", "length_ang": 1.65, "bond_order": 0.67, "charge": -0.98, "hydrogen_bonds_accepted": 0, "angle_from_the_leaving_atom": 92}]}, {"point": "saddle 3", "what": "Between the two ends of its descents, Si2–O15 forms.", "unstable_mode_per_cm": "80i", "that_mode_mostly_changes": ["Si2–O15"], "free_energy_at_25_C_kJ_per_mol": {"ωB97M-V": -16.8, "PBE0-D3(BJ)": -13.3, "r²SCAN-D4": -17.0, "LC-ωPBE-D3(BJ)": -15.1, "ωB97M-V in C-PCM": -9.0}, "energy_without_thermal_terms_by_ωB97M-V_kJ_per_mol": -120.2, "centre": "Si2", "centre's_charge": 1.95, "centre's_neighbours": [{"atoms": "Si2–N5", "group": "NH₂(Si), which leaves", "length_ang": 1.905, "bond_order": 0.52, "charge": -0.94, "hydrogen_bonds_accepted": 0}, {"atoms": "Si2–N1", "group": "NH₃", "length_ang": 1.885, "bond_order": 0.52, "charge": -0.77, "hydrogen_bonds_accepted": 0, "angle_from_the_leaving_atom": 174}, {"atoms": "Si2–F3", "group": "F", "length_ang": 1.629, "bond_order": 0.6, "charge": -0.57, "hydrogen_bonds_accepted": 0, "angle_from_the_leaving_atom": 88}, {"atoms": "Si2–F4", "group": "F", "length_ang": 1.62, "bond_order": 0.61, "charge": -0.58, "hydrogen_bonds_accepted": 0, "angle_from_the_leaving_atom": 93}, {"atoms": "Si2–O9", "group": "O(P)", "length_ang": 1.654, "bond_order": 0.65, "charge": -0.98, "hydrogen_bonds_accepted": 0, "angle_from_the_leaving_atom": 91}, {"atoms": "Si2–O15", "group": "OH₂", "length_ang": 3.085, "bond_order": 0.05, "charge": -0.81, "hydrogen_bonds_accepted": 0, "angle_from_the_leaving_atom": 93}], "other_imaginary_modes_counted_as_real_per_cm": ["11i"]}, {"point": "intermediate 3", "what": "an adduct", "molecules": "Si₂H₁₂PN₂O₅F₂⁺ + 3 H₂O", "free_energy_at_25_C_kJ_per_mol": {"ωB97M-V": -70.4, "PBE0-D3(BJ)": -67.3, "r²SCAN-D4": -72.7, "LC-ωPBE-D3(BJ)": -75.7, "ωB97M-V in C-PCM": -57.1}, "energy_without_thermal_terms_by_ωB97M-V_kJ_per_mol": -187.5, "centre": "Si2", "centre's_charge": 1.89, "centre's_neighbours": [{"atoms": "Si2–N5", "group": "NH₂(Si), which leaves", "length_ang": 1.931, "bond_order": 0.48, "charge": -0.92, "hydrogen_bonds_accepted": 0}, {"atoms": "Si2–N1", "group": "NH₃", "length_ang": 1.904, "bond_order": 0.5, "charge": -0.76, "hydrogen_bonds_accepted": 0, "angle_from_the_leaving_atom": 178}, {"atoms": "Si2–F3", "group": "F", "length_ang": 1.676, "bond_order": 0.53, "charge": -0.63, "hydrogen_bonds_accepted": 0, "angle_from_the_leaving_atom": 89}, {"atoms": "Si2–F4", "group": "F", "length_ang": 1.686, "bond_order": 0.52, "charge": -0.6, "hydrogen_bonds_accepted": 1, "angle_from_the_leaving_atom": 89}, {"atoms": "Si2–O9", "group": "O(P)", "length_ang": 1.729, "bond_order": 0.53, "charge": -0.98, "hydrogen_bonds_accepted": 0, "angle_from_the_leaving_atom": 90}, {"atoms": "Si2–O15", "group": "OH₂", "length_ang": 1.833, "bond_order": 0.45, "charge": -0.71, "hydrogen_bonds_accepted": 0, "angle_from_the_leaving_atom": 91}]}, {"point": "saddle 4", "what": "Between the two ends of its descents, H33 moves from O15 to O12.", "unstable_mode_per_cm": "228i", "that_mode_mostly_changes": ["O15–H33", "O12–H33"], "free_energy_at_25_C_kJ_per_mol": {"ωB97M-V": -70.3, "PBE0-D3(BJ)": -69.6, "r²SCAN-D4": -76.6, "LC-ωPBE-D3(BJ)": -77.2, "ωB97M-V in C-PCM": -57.5}, "energy_without_thermal_terms_by_ωB97M-V_kJ_per_mol": -182.5, "note": "By ωB97M-V, with the thermal terms, it lies under a neighbouring minimum, and so is no barrier from that side.", "centre": "Si2", "centre's_charge": 1.89, "centre's_neighbours": [{"atoms": "Si2–N5", "group": "NH₂(Si), which leaves", "length_ang": 1.942, "bond_order": 0.47, "charge": -0.92, "hydrogen_bonds_accepted": 0}, {"atoms": "Si2–N1", "group": "NH₃", "length_ang": 1.913, "bond_order": 0.49, "charge": -0.76, "hydrogen_bonds_accepted": 0, "angle_from_the_leaving_atom": 177}, {"atoms": "Si2–F3", "group": "F", "length_ang": 1.684, "bond_order": 0.53, "charge": -0.64, "hydrogen_bonds_accepted": 0, "angle_from_the_leaving_atom": 89}, {"atoms": "Si2–F4", "group": "F", "length_ang": 1.701, "bond_order": 0.5, "charge": -0.61, "hydrogen_bonds_accepted": 1, "angle_from_the_leaving_atom": 88}, {"atoms": "Si2–O9", "group": "O(P)", "length_ang": 1.747, "bond_order": 0.51, "charge": -0.98, "hydrogen_bonds_accepted": 0, "angle_from_the_leaving_atom": 90}, {"atoms": "Si2–O15", "group": "OH", "length_ang": 1.77, "bond_order": 0.52, "charge": -0.8, "hydrogen_bonds_accepted": 1, "angle_from_the_leaving_atom": 91}], "other_changing_bonds": [{"atoms": "O12–H33", "length_ang": 1.147, "bond_order": 0.48}, {"atoms": "O15–H33", "length_ang": 1.277, "bond_order": 0.35}]}, {"point": "intermediate 4", "what": "an adduct", "molecules": "Si₂H₁₁PN₂O₅F₂ + H₃O⁺ + 2 H₂O", "free_energy_at_25_C_kJ_per_mol": {"ωB97M-V": -68.6, "PBE0-D3(BJ)": -67.5, "r²SCAN-D4": -74.4, "LC-ωPBE-D3(BJ)": -75.0, "ωB97M-V in C-PCM": -55.7}, "energy_without_thermal_terms_by_ωB97M-V_kJ_per_mol": -182.4, "centre": "Si2", "centre's_charge": 1.89, "centre's_neighbours": [{"atoms": "Si2–N5", "group": "NH₂(Si), which leaves", "length_ang": 1.945, "bond_order": 0.46, "charge": -0.92, "hydrogen_bonds_accepted": 0}, {"atoms": "Si2–N1", "group": "NH₃", "length_ang": 1.916, "bond_order": 0.49, "charge": -0.76, "hydrogen_bonds_accepted": 0, "angle_from_the_leaving_atom": 176}, {"atoms": "Si2–F3", "group": "F", "length_ang": 1.686, "bond_order": 0.52, "charge": -0.64, "hydrogen_bonds_accepted": 0, "angle_from_the_leaving_atom": 89}, {"atoms": "Si2–F4", "group": "F", "length_ang": 1.704, "bond_order": 0.5, "charge": -0.61, "hydrogen_bonds_accepted": 1, "angle_from_the_leaving_atom": 88}, {"atoms": "Si2–O9", "group": "O(P)", "length_ang": 1.751, "bond_order": 0.51, "charge": -0.98, "hydrogen_bonds_accepted": 0, "angle_from_the_leaving_atom": 90}, {"atoms": "Si2–O15", "group": "OH", "length_ang": 1.759, "bond_order": 0.54, "charge": -0.83, "hydrogen_bonds_accepted": 1, "angle_from_the_leaving_atom": 92}]}, {"point": "saddle 5", "what": "Between the two ends of its descents, Si2–N5 breaks.", "unstable_mode_per_cm": "102i", "that_mode_mostly_changes": ["Si2–N5"], "free_energy_at_25_C_kJ_per_mol": {"ωB97M-V": -16.1, "PBE0-D3(BJ)": -16.2, "r²SCAN-D4": -21.4, "LC-ωPBE-D3(BJ)": -17.2, "ωB97M-V in C-PCM": -5.7}, "energy_without_thermal_terms_by_ωB97M-V_kJ_per_mol": -119.0, "centre": "Si2", "centre's_charge": 1.97, "centre's_neighbours": [{"atoms": "Si2–N5", "group": "NH₂(Si), which leaves", "length_ang": 3.14, "bond_order": 0.04, "charge": -1.03, "hydrogen_bonds_accepted": 1}, {"atoms": "Si2–N1", "group": "NH₃", "length_ang": 1.868, "bond_order": 0.53, "charge": -0.77, "hydrogen_bonds_accepted": 0, "angle_from_the_leaving_atom": 69}, {"atoms": "Si2–F3", "group": "F", "length_ang": 1.676, "bond_order": 0.54, "charge": -0.63, "hydrogen_bonds_accepted": 0, "angle_from_the_leaving_atom": 86}, {"atoms": "Si2–F4", "group": "F", "length_ang": 1.62, "bond_order": 0.61, "charge": -0.59, "hydrogen_bonds_accepted": 0, "angle_from_the_leaving_atom": 173}, {"atoms": "Si2–O9", "group": "O(P)", "length_ang": 1.723, "bond_order": 0.54, "charge": -0.98, "hydrogen_bonds_accepted": 0, "angle_from_the_leaving_atom": 79}, {"atoms": "Si2–O15", "group": "OH", "length_ang": 1.687, "bond_order": 0.68, "charge": -0.83, "hydrogen_bonds_accepted": 1, "angle_from_the_leaving_atom": 75}]}, {"point": "the products' complex", "molecules": "SiH₆PNO₅F₂ + SiH₆N⁺ + 3 H₂O", "free_energy_at_25_C_kJ_per_mol": {"ωB97M-V": -81.5, "PBE0-D3(BJ)": -82.0, "r²SCAN-D4": -86.1, "LC-ωPBE-D3(BJ)": -82.8, "ωB97M-V in C-PCM": -79.6}, "energy_without_thermal_terms_by_ωB97M-V_kJ_per_mol": -183.0, "centre": "Si2", "centre's_charge": 1.97, "centre's_neighbours": [{"atoms": "Si2–N5", "group": "NH₃(Si), which leaves", "length_ang": 3.704, "bond_order": 0, "charge": -0.79, "hydrogen_bonds_accepted": 0}, {"atoms": "Si2–N1", "group": "NH₃", "length_ang": 1.933, "bond_order": 0.46, "charge": -0.78, "hydrogen_bonds_accepted": 0}, {"atoms": "Si2–F3", "group": "F", "length_ang": 1.631, "bond_order": 0.6, "charge": -0.59, "hydrogen_bonds_accepted": 0}, {"atoms": "Si2–F4", "group": "F", "length_ang": 1.67, "bond_order": 0.55, "charge": -0.63, "hydrogen_bonds_accepted": 0}, {"atoms": "Si2–O9", "group": "O(P)", "length_ang": 1.678, "bond_order": 0.62, "charge": -0.98, "hydrogen_bonds_accepted": 0}, {"atoms": "Si2–O15", "group": "OH", "length_ang": 1.66, "bond_order": 0.72, "charge": -0.89, "hydrogen_bonds_accepted": 1}]}], "another_path": {"mechanism": "associative: the centre takes a new group, and the bond breaks afterwards", "points": ["the reactants' complex", {"point": "saddle 6", "what": "Between the two ends of its descents, Si2–O15 forms.", "unstable_mode_per_cm": "34i", "that_mode_mostly_changes": ["Si2–O15"], "free_energy_at_25_C_kJ_per_mol": {"ωB97M-V": 33.9, "PBE0-D3(BJ)": 30.6, "r²SCAN-D4": 30.8, "LC-ωPBE-D3(BJ)": 37.3, "ωB97M-V in C-PCM": 37.3}, "energy_without_thermal_terms_by_ωB97M-V_kJ_per_mol": -56.8, "centre": "Si2", "centre's_charge": 2.01, "centre's_neighbours": [{"atoms": "Si2–N5", "group": "NH(Si), which leaves", "length_ang": 1.658, "bond_order": 0.89, "charge": -1.21, "hydrogen_bonds_accepted": 0}, {"atoms": "Si2–N1", "group": "NH₃", "length_ang": 1.793, "bond_order": 0.6, "charge": -0.82, "hydrogen_bonds_accepted": 0, "angle_from_the_leaving_atom": 114}, {"atoms": "Si2–F3", "group": "F", "length_ang": 1.595, "bond_order": 0.66, "charge": -0.56, "hydrogen_bonds_accepted": 0, "angle_from_the_leaving_atom": 110}, {"atoms": "Si2–F4", "group": "F", "length_ang": 1.59, "bond_order": 0.67, "charge": -0.56, "hydrogen_bonds_accepted": 0, "angle_from_the_leaving_atom": 118}, {"atoms": "Si2–O15", "group": "OH₂", "length_ang": 3.147, "bond_order": 0.04, "charge": -0.81, "hydrogen_bonds_accepted": 1, "angle_from_the_leaving_atom": 68}]}, {"point": "intermediate 5", "what": "an adduct", "molecules": "Si₂H₉N₂OF₂⁺ + H₂PO₄⁻ + H₃O⁺ + 2 H₂O", "free_energy_at_25_C_kJ_per_mol": {"ωB97M-V": 4.4, "PBE0-D3(BJ)": -7.4, "r²SCAN-D4": -12.3, "LC-ωPBE-D3(BJ)": -1.5, "ωB97M-V in C-PCM": 21.2}, "energy_without_thermal_terms_by_ωB97M-V_kJ_per_mol": -93.8, "centre": "Si2", "centre's_charge": 1.93, "centre's_neighbours": [{"atoms": "Si2–N5", "group": "NH(Si), which leaves", "length_ang": 1.733, "bond_order": 0.75, "charge": -1.17, "hydrogen_bonds_accepted": 1}, {"atoms": "Si2–N1", "group": "NH₃", "length_ang": 1.952, "bond_order": 0.46, "charge": -0.78, "hydrogen_bonds_accepted": 0, "angle_from_the_leaving_atom": 92}, {"atoms": "Si2–F3", "group": "F", "length_ang": 1.629, "bond_order": 0.61, "charge": -0.59, "hydrogen_bonds_accepted": 0, "angle_from_the_leaving_atom": 122}, {"atoms": "Si2–F4", "group": "F", "length_ang": 1.676, "bond_order": 0.53, "charge": -0.62, "hydrogen_bonds_accepted": 0, "angle_from_the_leaving_atom": 92}, {"atoms": "Si2–O15", "group": "OH₂", "length_ang": 1.698, "bond_order": 0.62, "charge": -0.76, "hydrogen_bonds_accepted": 0, "angle_from_the_leaving_atom": 122}]}, {"point": "saddle 7", "what": "Between the two ends of its descents, H32 moves from O15 to O9.", "unstable_mode_per_cm": "343i", "that_mode_mostly_changes": ["O9–H32", "O15–H32"], "free_energy_at_25_C_kJ_per_mol": {"ωB97M-V": 2.4, "PBE0-D3(BJ)": -8.8, "r²SCAN-D4": -14.4, "LC-ωPBE-D3(BJ)": -2.4, "ωB97M-V in C-PCM": 18.9}, "energy_without_thermal_terms_by_ωB97M-V_kJ_per_mol": -99.5, "note": "By ωB97M-V, with the thermal terms, it lies under a neighbouring minimum, and so is no barrier from that side.", "centre": "Si2", "centre's_charge": 1.93, "centre's_neighbours": [{"atoms": "Si2–N5", "group": "NH(Si), which leaves", "length_ang": 1.737, "bond_order": 0.74, "charge": -1.17, "hydrogen_bonds_accepted": 1}, {"atoms": "Si2–N1", "group": "NH₃", "length_ang": 1.947, "bond_order": 0.46, "charge": -0.77, "hydrogen_bonds_accepted": 0, "angle_from_the_leaving_atom": 91}, {"atoms": "Si2–F3", "group": "F", "length_ang": 1.631, "bond_order": 0.61, "charge": -0.59, "hydrogen_bonds_accepted": 0, "angle_from_the_leaving_atom": 122}, {"atoms": "Si2–F4", "group": "F", "length_ang": 1.679, "bond_order": 0.53, "charge": -0.62, "hydrogen_bonds_accepted": 0, "angle_from_the_leaving_atom": 92}, {"atoms": "Si2–O15", "group": "OH₂", "length_ang": 1.696, "bond_order": 0.63, "charge": -0.77, "hydrogen_bonds_accepted": 0, "angle_from_the_leaving_atom": 121}], "other_changing_bonds": [{"atoms": "O9–H32", "length_ang": 1.269, "bond_order": 0.36}, {"atoms": "O15–H32", "length_ang": 1.144, "bond_order": 0.47}]}, {"point": "intermediate 6", "what": "an adduct", "molecules": "Si₂H₈N₂OF₂ + H₃PO₄ + H₃O⁺ + 2 H₂O", "free_energy_at_25_C_kJ_per_mol": {"ωB97M-V": -1.3, "PBE0-D3(BJ)": -7.6, "r²SCAN-D4": -11.3, "LC-ωPBE-D3(BJ)": -2.7, "ωB97M-V in C-PCM": 12.6}, "energy_without_thermal_terms_by_ωB97M-V_kJ_per_mol": -109.7, "centre": "Si2", "centre's_charge": 1.92, "centre's_neighbours": [{"atoms": "Si2–N5", "group": "NH(Si), which leaves", "length_ang": 1.748, "bond_order": 0.71, "charge": -1.17, "hydrogen_bonds_accepted": 1}, {"atoms": "Si2–N1", "group": "NH₃", "length_ang": 1.958, "bond_order": 0.45, "charge": -0.77, "hydrogen_bonds_accepted": 0, "angle_from_the_leaving_atom": 91}, {"atoms": "Si2–F3", "group": "F", "length_ang": 1.636, "bond_order": 0.6, "charge": -0.59, "hydrogen_bonds_accepted": 0, "angle_from_the_leaving_atom": 120}, {"atoms": "Si2–F4", "group": "F", "length_ang": 1.69, "bond_order": 0.52, "charge": -0.62, "hydrogen_bonds_accepted": 0, "angle_from_the_leaving_atom": 91}, {"atoms": "Si2–O15", "group": "OH", "length_ang": 1.666, "bond_order": 0.7, "charge": -0.86, "hydrogen_bonds_accepted": 1, "angle_from_the_leaving_atom": 122}]}, {"point": "saddle 8", "what": "Between the two ends of its descents, H23 moves from O13 to N5.", "unstable_mode_per_cm": "953i", "that_mode_mostly_changes": ["N5–H23", "O13–H23"], "free_energy_at_25_C_kJ_per_mol": {"ωB97M-V": 2.6, "PBE0-D3(BJ)": -6.3, "r²SCAN-D4": -11.6, "LC-ωPBE-D3(BJ)": -0.6, "ωB97M-V in C-PCM": 10.9}, "energy_without_thermal_terms_by_ωB97M-V_kJ_per_mol": -99.8, "centre": "Si2", "centre's_charge": 1.94, "centre's_neighbours": [{"atoms": "Si2–N5", "group": "NH(Si), which leaves", "length_ang": 1.793, "bond_order": 0.63, "charge": -1.07, "hydrogen_bonds_accepted": 1}, {"atoms": "Si2–N1", "group": "NH₃", "length_ang": 1.945, "bond_order": 0.46, "charge": -0.77, "hydrogen_bonds_accepted": 0, "angle_from_the_leaving_atom": 90}, {"atoms": "Si2–F3", "group": "F", "length_ang": 1.629, "bond_order": 0.61, "charge": -0.59, "hydrogen_bonds_accepted": 0, "angle_from_the_leaving_atom": 118}, {"atoms": "Si2–F4", "group": "F", "length_ang": 1.684, "bond_order": 0.53, "charge": -0.61, "hydrogen_bonds_accepted": 0, "angle_from_the_leaving_atom": 91}, {"atoms": "Si2–O15", "group": "OH", "length_ang": 1.654, "bond_order": 0.73, "charge": -0.87, "hydrogen_bonds_accepted": 1, "angle_from_the_leaving_atom": 121}], "other_changing_bonds": [{"atoms": "N5–H23", "length_ang": 1.298, "bond_order": 0.42}, {"atoms": "O13–H23", "length_ang": 1.224, "bond_order": 0.41}]}, {"point": "intermediate 7", "what": "an adduct", "molecules": "Si₂H₉N₂OF₂⁺ + H₃PO₄ + 3 H₂O", "free_energy_at_25_C_kJ_per_mol": {"ωB97M-V": -30.6, "PBE0-D3(BJ)": -31.4, "r²SCAN-D4": -35.8, "LC-ωPBE-D3(BJ)": -30.4, "ωB97M-V in C-PCM": -23.4}, "energy_without_thermal_terms_by_ωB97M-V_kJ_per_mol": -136.5, "centre": "Si2", "centre's_charge": 1.95, "centre's_neighbours": [{"atoms": "Si2–N5", "group": "NH₂(Si), which leaves", "length_ang": 1.91, "bond_order": 0.5, "charge": -0.94, "hydrogen_bonds_accepted": 0}, {"atoms": "Si2–N1", "group": "NH₃", "length_ang": 1.907, "bond_order": 0.5, "charge": -0.77, "hydrogen_bonds_accepted": 0, "angle_from_the_leaving_atom": 176}, {"atoms": "Si2–F3", "group": "F", "length_ang": 1.626, "bond_order": 0.6, "charge": -0.59, "hydrogen_bonds_accepted": 0, "angle_from_the_leaving_atom": 89}, {"atoms": "Si2–F4", "group": "F", "length_ang": 1.621, "bond_order": 0.61, "charge": -0.59, "hydrogen_bonds_accepted": 0, "angle_from_the_leaving_atom": 91}, {"atoms": "Si2–O15", "group": "OH", "length_ang": 1.643, "bond_order": 0.73, "charge": -0.88, "hydrogen_bonds_accepted": 1, "angle_from_the_leaving_atom": 89}]}, {"point": "saddle 9", "what": "Between the two ends of its descents, Si2–O9 forms.", "unstable_mode_per_cm": "57i", "that_mode_mostly_changes": ["Si2–O9"], "free_energy_at_25_C_kJ_per_mol": {"ωB97M-V": -14.1, "PBE0-D3(BJ)": -8.5, "r²SCAN-D4": -15.8, "LC-ωPBE-D3(BJ)": -10.5, "ωB97M-V in C-PCM": -6.7}, "energy_without_thermal_terms_by_ωB97M-V_kJ_per_mol": -122.0, "centre": "Si2", "centre's_charge": 1.94, "centre's_neighbours": [{"atoms": "Si2–N5", "group": "NH₂(Si), which leaves", "length_ang": 1.91, "bond_order": 0.49, "charge": -0.93, "hydrogen_bonds_accepted": 0}, {"atoms": "Si2–N1", "group": "NH₃", "length_ang": 1.906, "bond_order": 0.51, "charge": -0.77, "hydrogen_bonds_accepted": 0, "angle_from_the_leaving_atom": 172}, {"atoms": "Si2–F3", "group": "F", "length_ang": 1.626, "bond_order": 0.59, "charge": -0.59, "hydrogen_bonds_accepted": 0, "angle_from_the_leaving_atom": 93}, {"atoms": "Si2–F4", "group": "F", "length_ang": 1.635, "bond_order": 0.59, "charge": -0.59, "hydrogen_bonds_accepted": 0, "angle_from_the_leaving_atom": 88}, {"atoms": "Si2–O9", "group": "O(P)", "length_ang": 2.863, "bond_order": 0.07, "charge": -1.06, "hydrogen_bonds_accepted": 0, "angle_from_the_leaving_atom": 74}, {"atoms": "Si2–O15", "group": "OH", "length_ang": 1.656, "bond_order": 0.72, "charge": -0.87, "hydrogen_bonds_accepted": 1, "angle_from_the_leaving_atom": 88}]}, "intermediate 4", "saddle 5", "the products' complex"]}, "net_reaction": {"about": "That bond's reaction with the neutral reagent, between separate molecules in the continuum with no explicit water, each at 1 mol/L but for water, which is pure. Against eight measured equilibria, ωB97M-V's net reactions are 28 kJ/mol (109%) too favourable for the four in which HF replaces a borate's OH, and 6 (47%) off on average for the rest.", "smiles": "N[Si](F)(F)N[SiH3] + O=P(O)(O)O >> N[SiH3] + N[Si](F)(F)OP(=O)(O)O", "free_energy_at_25_C_kJ_per_mol": {"ωB97M-V": -19.2, "PBE0-D3(BJ)": -17.1, "r²SCAN-D4": -21.5, "LC-ωPBE-D3(BJ)": -17.1, "CCSD(T)": -20.6, "ωB97M-V in C-PCM": -22.7}, "energy_without_thermal_terms_by_ωB97M-V_kJ_per_mol": -19.4}, "other_saddles_or_held_points": {"about": "These are the structures' own B3LYP-D4 energies, with no thermal terms, above the reactants' complex. None is on the paths above.", "list": [{"between": ["the products' complex", "intermediate 3"], "is_a_saddle": true, "energy_kJ_per_mol": -17.1, "changing_bonds_ang": ["Si–N 3.16"]}]}, "starts_in_the_search": 9148, "doubts": ["Some of these results are doubtful; see the notes after them."], "series": ["Si–NHSiH₃, with NH₂ or F on the centre, in which what changes is the number of F groups on the centre", "Si(NH₂)F₂–NHSiH₃ with each etchant"], "structures_ang": {"the separate cluster": ["N 0.248 1.161 1.427", "Si 1.192 0.328 0.321", "F 2.471 -0.463 0.915", "F 1.914 1.456 -0.581", "N 0.290 -0.795 -0.556", "Si -1.391 -0.720 -1.014", "H 0.493 2.091 1.761", "H -0.384 0.680 2.063", "H 0.787 -1.632 -0.867", "H -2.291 -1.127 0.095", "H -1.588 -1.644 -2.155", "H -1.741 0.665 -1.408"], "the reactants' complex": ["N 0.467 2.354 -0.683", "Si 1.896 1.443 -1.235", "F 3.123 2.359 -0.786", "F 1.909 1.507 -2.826", "N 1.869 -0.110 -0.661", "Si 2.535 -1.589 -1.323", "O 0.616 -0.570 1.883", "P -0.421 -1.638 1.852", "O -0.352 -2.546 0.572", "O -1.882 -1.137 2.013", "O -0.140 -2.645 3.039", "O 0.111 2.067 2.033", "O -2.429 1.214 1.342", "O -1.437 -1.634 -1.638", "O -1.890 1.069 -1.347", "H -0.743 -3.407 3.106", "H 0.390 2.359 0.376", "H 1.420 -0.232 0.269", "H 3.595 -1.210 -2.286", "H 1.502 -2.382 -2.028", "H 3.097 -2.388 -0.212", "H -2.257 -2.112 -1.847", "H 0.560 2.563 2.733", "H -2.111 -0.145 1.729", "H 0.366 1.115 2.135", "H -1.649 1.717 1.667", "H -1.755 0.108 -1.526", "H 0.470 3.339 -0.986", "H -2.341 1.226 0.358", "H -0.434 1.918 -1.024", "H -0.837 -1.828 -2.378", "H -2.465 1.402 -2.053", "H -0.782 -2.185 -0.267"], "saddle 1": ["N 0.911 1.421 -1.379", "Si 2.357 0.377 -1.167", "F 3.515 1.107 -1.977", "F 1.974 -0.928 -1.997", "N 2.776 0.115 0.415", "Si 4.229 0.413 1.340", "O 0.161 -0.813 1.080", "P -0.580 -2.043 0.693", "O 0.295 -3.304 1.072", "O -0.846 -2.171 -0.845", "O -1.928 -2.261 1.447", "O -0.528 1.773 0.983", "O -3.929 -0.832 0.780", "O -1.359 0.005 -2.145", "O -2.844 1.370 -0.371", "H -2.730 -1.666 1.177", "H 1.109 2.261 -1.941", "H 1.989 -0.315 0.934", "H 4.796 -0.865 1.834", "H 3.913 1.276 2.502", "H 5.197 1.086 0.447", "H -1.716 -0.101 -3.040", "H -0.350 2.293 1.781", "H -1.059 -1.319 -1.361", "H -0.337 0.828 1.208", "H -4.451 -0.582 1.558", "H -3.365 2.161 -0.578", "H 0.112 0.915 -1.845", "H -3.604 0.021 0.390", "H 0.507 1.748 -0.463", "H -2.023 0.530 -1.623", "H -2.082 1.671 0.186", "H -0.112 -4.172 0.903"], "intermediate 1": ["N 2.815 1.065 -2.310", "Si 1.631 0.111 -1.090", "F 0.432 1.070 -1.684", "F 1.906 -1.209 -2.013", "N 2.572 0.544 0.260", "Si 2.298 0.119 1.926", "O 0.484 -0.744 -0.077", "P -0.391 -2.018 -0.049", "O 0.535 -3.269 0.240", "O -0.968 -2.281 -1.474", "O -1.408 -1.943 1.040", "O -1.570 1.540 3.423", "O -2.616 0.252 1.453", "O -2.837 -0.767 -2.318", "O -2.186 1.446 -0.812", "H -2.127 -0.647 1.324", "H 3.773 0.697 -2.297", "H 3.398 1.122 0.107", "H 2.291 -1.345 2.152", "H 1.031 0.678 2.456", "H 3.424 0.714 2.689", "H -2.745 0.080 -1.821", "H -1.881 1.218 4.285", "H -1.731 -1.668 -1.801", "H -0.608 1.397 3.433", "H -2.191 0.750 2.239", "H -2.528 2.343 -0.954", "H 2.492 0.993 -3.281", "H -2.453 0.787 0.606", "H 2.881 2.068 -2.101", "H -3.710 -1.116 -2.080", "H -1.238 1.470 -1.049", "H 1.223 -3.456 -0.422"], "saddle 2": ["N 1.196 1.562 -1.054", "Si 1.200 0.256 0.262", "F 1.173 1.467 1.413", "F 1.328 -0.855 -1.010", "N 2.602 -0.530 1.029", "Si 3.983 -1.095 0.034", "O -0.331 -0.255 0.695", "P -1.262 -1.498 0.429", "O -1.672 -1.452 -1.078", "O -2.522 -1.253 1.310", "O -0.621 -2.792 0.790", "O 1.647 -2.653 2.026", "O -3.790 0.955 1.131", "O -1.320 0.834 -2.228", "O -3.255 2.404 -1.162", "H 2.930 0.006 1.839", "H 1.969 1.458 -1.724", "H 2.100 -1.650 1.594", "H 3.687 -2.449 -0.470", "H 5.151 -1.120 0.942", "H 4.219 -0.155 -1.083", "H -2.035 1.448 -1.916", "H 0.737 -2.786 1.587", "H -3.014 -0.354 1.206", "H 1.491 -2.541 2.980", "H -3.565 1.525 1.883", "H -4.055 2.500 -1.705", "H 0.317 1.449 -1.610", "H -3.589 1.491 0.326", "H 1.221 2.523 -0.696", "H -1.388 0.806 -3.195", "H -2.964 3.313 -0.980", "H -1.569 -0.558 -1.563"], "intermediate 2": ["N 1.058 0.763 -1.721", "Si 1.844 -0.327 -0.409", "F 2.728 0.938 0.094", "F 2.408 -1.317 -1.561", "N 2.735 -1.405 0.908", "Si 2.863 -0.760 2.610", "O 0.364 -0.600 0.268", "P -0.528 -1.789 0.836", "O -1.341 -2.293 -0.398", "O -1.496 -1.120 1.852", "O 0.300 -2.841 1.467", "O -0.362 2.907 -0.371", "O -3.483 0.195 0.978", "O -1.495 -0.637 -2.338", "O -2.586 1.545 -1.189", "H 2.225 -2.304 0.957", "H 1.725 1.096 -2.425", "H 3.676 -1.641 0.563", "H 4.051 0.112 2.638", "H 3.015 -1.927 3.499", "H 1.618 -0.019 2.881", "H -1.978 0.171 -2.019", "H -0.259 2.911 0.594", "H -2.293 -0.570 1.484", "H -0.250 3.832 -0.643", "H -3.808 0.823 1.642", "H -3.208 2.122 -1.657", "H 0.304 0.260 -2.216", "H -3.206 0.745 0.200", "H 0.616 1.599 -1.295", "H -1.966 -0.945 -3.128", "H -1.828 2.118 -0.915", "H -1.444 -1.643 -1.189"], "saddle 3": ["N 1.772 0.701 -1.375", "Si -0.043 0.478 -0.918", "F -0.383 0.385 -2.508", "F -0.186 2.006 -0.399", "N -1.877 0.086 -0.576", "Si -3.153 0.763 -1.685", "O -0.221 0.000 2.641", "P 0.460 -1.101 1.752", "O 0.425 -0.560 0.281", "O -0.217 -2.406 1.907", "O 1.984 -1.178 2.105", "O -1.706 -2.772 -0.390", "O 3.063 1.048 1.274", "O 0.888 2.373 2.348", "O 0.508 -2.341 -2.044", "H 2.352 0.906 -0.541", "H 1.927 1.451 -2.058", "H -1.971 -0.957 -0.555", "H -4.419 0.728 -0.925", "H -2.764 2.144 -2.022", "H -3.203 -0.119 -2.864", "H 2.150 -0.158 -1.791", "H 3.962 1.317 1.520", "H 2.512 -0.357 1.827", "H 0.238 -2.338 -2.974", "H -1.270 -2.815 0.493", "H -2.405 -3.444 -0.387", "H 0.893 2.991 3.097", "H 2.449 1.687 1.706", "H 0.186 0.923 2.597", "H 0.424 2.831 1.627", "H -2.084 0.366 0.393", "H -0.291 -2.638 -1.556"], "intermediate 3": ["N 1.702 0.327 -1.585", "Si -0.187 0.290 -1.342", "F -0.388 0.782 -2.931", "F -0.153 1.877 -0.775", "N -2.108 0.293 -1.150", "Si -2.853 0.153 0.504", "O 0.278 -0.091 2.696", "P 0.649 -1.015 1.474", "O -0.039 -0.364 0.252", "O 0.225 -2.417 1.719", "O 2.206 -0.951 1.267", "O -0.897 -3.376 -0.531", "O 2.996 1.503 0.901", "O 0.574 2.402 1.848", "O -0.228 -1.436 -1.958", "H 2.189 0.882 -0.867", "H 1.949 0.735 -2.492", "H -2.441 1.162 -1.588", "H -2.249 1.184 1.361", "H -4.296 0.414 0.308", "H -2.636 -1.220 0.986", "H 2.122 -0.608 -1.564", "H 3.842 1.831 1.243", "H 2.599 -0.020 1.195", "H -0.446 -1.587 -2.892", "H -0.545 -3.120 0.364", "H -1.861 -3.423 -0.431", "H 0.245 3.188 2.310", "H 2.288 2.024 1.344", "H 0.346 0.890 2.487", "H 0.151 2.396 0.966", "H -2.498 -0.446 -1.751", "H -0.535 -2.258 -1.369"], "saddle 4": ["N 1.711 0.320 -1.616", "Si -0.186 0.266 -1.375", "F -0.396 0.792 -2.960", "F -0.132 1.870 -0.811", "N -2.115 0.327 -1.152", "Si -2.848 0.154 0.498", "O 0.278 -0.139 2.712", "P 0.659 -1.012 1.456", "O -0.022 -0.318 0.263", "O 0.234 -2.428 1.648", "O 2.218 -0.950 1.270", "O -0.868 -3.301 -0.521", "O 2.995 1.508 0.916", "O 0.542 2.356 1.832", "O -0.261 -1.418 -1.918", "H 2.196 0.878 -0.900", "H 1.954 0.728 -2.524", "H -2.427 1.217 -1.560", "H -2.253 1.178 1.372", "H -4.297 0.400 0.321", "H -2.615 -1.224 0.961", "H 2.133 -0.614 -1.595", "H 3.824 1.841 1.293", "H 2.609 -0.017 1.200", "H -0.418 -1.556 -2.864", "H -0.484 -3.047 0.388", "H -1.834 -3.350 -0.420", "H 0.205 3.156 2.264", "H 2.267 2.012 1.346", "H 0.323 0.846 2.518", "H 0.142 2.330 0.938", "H -2.520 -0.386 -1.772", "H -0.614 -2.420 -1.210"], "intermediate 4": ["N 1.710 0.339 -1.625", "Si -0.189 0.263 -1.387", "F -0.403 0.803 -2.969", "F -0.145 1.868 -0.817", "N -2.120 0.319 -1.157", "Si -2.845 0.175 0.498", "O 0.278 -0.154 2.708", "P 0.660 -1.014 1.444", "O -0.020 -0.313 0.257", "O 0.234 -2.433 1.626", "O 2.218 -0.955 1.262", "O -0.867 -3.309 -0.503", "O 3.000 1.502 0.933", "O 0.540 2.344 1.828", "O -0.254 -1.411 -1.924", "H 2.191 0.892 -0.902", "H 1.949 0.760 -2.527", "H -2.439 1.198 -1.584", "H -2.244 1.209 1.355", "H -4.295 0.424 0.326", "H -2.616 -1.196 0.981", "H 2.139 -0.592 -1.615", "H 3.823 1.829 1.327", "H 2.611 -0.022 1.196", "H -0.396 -1.541 -2.873", "H -0.468 -3.037 0.407", "H -1.833 -3.354 -0.397", "H 0.203 3.145 2.258", "H 2.266 2.001 1.358", "H 0.321 0.832 2.520", "H 0.142 2.316 0.933", "H -2.521 -0.411 -1.760", "H -0.631 -2.475 -1.177"], "saddle 5": ["N -0.114 1.441 -1.426", "Si 0.898 -0.129 -1.418", "F 0.975 0.052 -3.082", "F 2.409 0.372 -1.119", "N -2.151 -0.759 -1.829", "Si -2.965 -0.916 -0.298", "O -0.331 0.332 2.499", "P 0.685 -0.564 1.709", "O 0.388 -0.318 0.218", "O 0.544 -1.996 2.116", "O 2.144 -0.077 2.020", "O 0.214 -3.518 0.163", "O -0.193 2.641 1.280", "O 2.552 2.483 1.528", "O 0.832 -1.804 -1.600", "H -1.073 1.172 -1.688", "H 0.211 2.118 -2.124", "H -2.672 -0.295 -2.576", "H -2.956 0.400 0.387", "H -4.385 -1.349 -0.414", "H -2.231 -1.916 0.507", "H -0.171 1.912 -0.505", "H -0.656 3.445 1.561", "H 2.337 0.895 1.834", "H -0.728 -3.755 0.081", "H 0.439 -2.864 -0.609", "H 0.323 -2.939 1.038", "H 3.053 2.647 0.712", "H 0.770 2.815 1.395", "H -0.392 1.270 2.123", "H 3.031 2.959 2.226", "H -1.755 -1.620 -2.208", "H 0.967 -2.135 -2.502"], "the products' complex": ["N 0.061 2.132 0.874", "Si -0.884 0.543 1.439", "F -2.248 1.426 1.302", "F -1.759 -0.811 1.873", "N 1.525 -1.988 2.668", "Si 3.151 -1.280 2.215", "O 0.475 -2.620 0.208", "P -0.204 -1.597 -0.625", "O -0.269 -0.178 0.053", "O -1.664 -2.033 -0.973", "O 0.582 -1.333 -1.955", "O -2.839 -0.601 -2.753", "O -0.454 0.613 -3.344", "O -0.819 2.839 -1.831", "O -0.024 0.460 2.856", "H 1.075 1.983 0.811", "H -0.249 2.432 -0.069", "H 1.579 -2.754 3.352", "H 2.838 -0.219 1.241", "H 3.923 -2.391 1.632", "H 3.739 -0.760 3.462", "H -0.083 2.931 1.500", "H -0.524 1.470 -2.848", "H -0.105 0.825 -4.223", "H -2.060 -0.133 -3.137", "H -3.205 -1.137 -3.474", "H -2.162 -1.478 -1.678", "H -1.773 3.021 -1.814", "H 0.234 -0.569 -2.524", "H 1.050 -2.354 1.800", "H -0.417 3.658 -2.163", "H 0.897 -1.256 3.054", "H 0.613 1.158 3.069"], "saddle 6": ["N -1.622 -1.245 -0.631", "Si -0.645 -2.422 0.307", "F -1.649 -2.907 1.447", "F -0.472 -3.664 -0.669", "N 0.721 -1.776 0.991", "Si 1.185 -1.481 2.655", "O -0.636 2.558 -1.367", "P 0.241 1.686 -2.325", "O -0.242 0.285 -2.485", "O 1.736 1.796 -1.880", "O 0.168 2.409 -3.724", "O 2.125 1.108 0.556", "O -2.551 0.360 1.510", "O -0.419 1.994 1.143", "O 1.546 -1.703 -1.834", "H -2.076 -0.583 0.044", "H -2.376 -1.688 -1.174", "H 2.785 1.655 1.008", "H 0.536 -2.510 3.499", "H 0.760 -0.142 3.123", "H 2.658 -1.591 2.738", "H -1.069 -0.654 -1.310", "H -3.394 0.833 1.413", "H 0.471 3.334 -3.741", "H 1.397 -1.465 0.285", "H 1.254 1.381 0.930", "H 1.945 1.518 -0.911", "H -1.179 1.403 1.378", "H -2.632 -0.140 2.338", "H -0.566 2.356 -0.367", "H -0.481 2.762 1.732", "H 0.995 -1.004 -2.247", "H 1.484 -2.463 -2.431"], "intermediate 5": ["N -1.782 2.217 -0.368", "Si -2.070 0.313 -0.048", "F -3.620 0.576 -0.477", "F -2.337 -1.334 0.111", "N -1.532 0.456 1.593", "Si -2.011 -0.672 2.862", "O 2.432 1.231 -0.251", "P 2.136 1.239 -1.725", "O 0.733 1.540 -2.179", "O 3.062 2.301 -2.464", "O 2.491 -0.197 -2.358", "O 0.320 -2.053 -1.700", "O 1.222 -0.108 1.465", "O 1.117 -2.647 0.874", "O -0.985 0.018 -1.320", "H -0.818 2.528 -0.200", "H -2.385 2.792 0.232", "H 1.119 -1.618 -2.063", "H -1.671 -0.013 4.145", "H -1.250 -1.936 2.740", "H -3.462 -0.967 2.831", "H -2.008 2.485 -1.332", "H 0.252 0.151 1.481", "H 3.336 -0.574 -2.059", "H -1.414 1.407 1.950", "H 0.599 -2.377 -0.811", "H 3.982 2.337 -2.148", "H 0.446 -3.064 1.442", "H 1.249 -1.095 1.234", "H 1.716 0.446 0.713", "H 1.925 -3.173 0.995", "H -0.272 0.728 -1.706", "H -0.520 -0.934 -1.459"], "saddle 7": ["N -1.118 2.203 -0.389", "Si -2.030 0.508 -0.097", "F -3.373 1.234 -0.670", "F -2.830 -0.961 0.055", "N -1.616 0.533 1.590", "Si -2.386 -0.487 2.801", "O 1.938 1.589 -0.085", "P 2.212 1.075 -1.468", "O 1.003 0.698 -2.299", "O 3.067 2.188 -2.204", "O 3.113 -0.249 -1.438", "O -0.557 -2.664 -1.365", "O 1.102 -0.114 1.589", "O 1.686 -2.198 0.171", "O -0.989 -0.170 -1.251", "H -0.118 2.185 -0.138", "H -1.547 2.959 0.156", "H 0.241 -2.678 -0.785", "H -1.927 0.025 4.115", "H -1.947 -1.891 2.643", "H -3.866 -0.422 2.750", "H -1.166 2.504 -1.369", "H 0.104 0.026 1.611", "H 3.975 -0.146 -0.994", "H -1.345 1.443 1.970", "H -1.217 -3.215 -0.916", "H 3.299 1.998 -3.131", "H 2.291 -1.756 -0.460", "H 1.291 -1.001 1.120", "H 1.474 0.616 0.949", "H 2.204 -2.906 0.588", "H -0.053 0.270 -1.739", "H -0.915 -1.200 -1.310"], "intermediate 6": ["N -1.194 2.225 -0.361", "Si -2.037 0.481 -0.074", "F -3.427 1.178 -0.585", "F -2.813 -1.007 0.132", "N -1.597 0.529 1.617", "Si -2.363 -0.481 2.839", "O 1.914 1.606 -0.139", "P 2.277 1.075 -1.482", "O 1.089 0.674 -2.386", "O 3.114 2.168 -2.244", "O 3.153 -0.251 -1.424", "O -0.553 -2.716 -1.454", "O 1.073 -0.093 1.588", "O 1.639 -2.194 0.195", "O -1.013 -0.121 -1.241", "H -0.187 2.220 -0.146", "H -1.620 2.968 0.201", "H 0.215 -2.702 -0.839", "H -1.913 0.054 4.148", "H -1.908 -1.883 2.708", "H -3.843 -0.432 2.788", "H -1.278 2.523 -1.339", "H 0.066 0.057 1.616", "H 4.005 -0.165 -0.957", "H -1.360 1.453 1.986", "H -1.202 -3.306 -1.040", "H 3.420 1.940 -3.141", "H 2.269 -1.783 -0.431", "H 1.255 -0.984 1.120", "H 1.444 0.622 0.955", "H 2.131 -2.905 0.637", "H 0.216 0.367 -1.913", "H -0.972 -1.118 -1.337"], "saddle 8": ["N -1.177 2.206 -0.370", "Si -2.010 0.473 -0.078", "F -3.427 1.186 -0.445", "F -2.770 -1.009 0.170", "N -1.472 0.506 1.633", "Si -2.278 -0.536 2.854", "O 1.861 1.712 -0.213", "P 2.278 1.093 -1.496", "O 1.125 0.623 -2.421", "O 3.142 2.121 -2.319", "O 3.152 -0.225 -1.319", "O -0.559 -2.701 -1.508", "O 0.989 -0.037 1.633", "O 1.589 -2.207 0.166", "O -1.021 -0.127 -1.261", "H -0.157 2.191 -0.210", "H -1.567 2.950 0.220", "H 0.207 -2.685 -0.888", "H -1.802 -0.033 4.162", "H -1.831 -1.927 2.652", "H -3.747 -0.411 2.772", "H -1.309 2.516 -1.339", "H -0.215 0.185 1.627", "H 3.970 -0.111 -0.800", "H -1.398 1.462 2.001", "H -1.204 -3.303 -1.105", "H 3.492 1.808 -3.173", "H 2.232 -1.755 -0.414", "H 1.174 -0.907 1.179", "H 1.384 0.653 1.031", "H 2.081 -2.931 0.586", "H 0.251 0.342 -1.957", "H -0.984 -1.125 -1.370"], "intermediate 7": ["N 1.041 -1.767 1.616", "Si 0.992 -1.460 -0.266", "F 2.359 -0.597 -0.092", "F 1.195 -3.045 -0.542", "N 1.051 -1.094 -2.140", "Si -0.411 -1.534 -3.125", "O 1.187 1.755 -2.053", "P 0.502 2.487 -0.958", "O -0.884 1.831 -0.569", "O 0.144 3.986 -1.307", "O 1.339 2.665 0.343", "O 0.876 1.095 2.320", "O -1.770 1.539 2.286", "O -2.289 -1.152 1.725", "O -0.511 -0.799 -0.215", "H 0.991 -0.853 2.104", "H 0.270 -2.347 1.965", "H 1.308 1.413 3.128", "H 0.065 -1.754 -4.507", "H -1.340 -0.394 -3.053", "H -0.988 -2.768 -2.561", "H 1.910 -2.222 1.917", "H 1.197 -0.063 -2.228", "H 1.174 2.023 1.131", "H 1.897 -1.519 -2.542", "H -1.725 1.912 1.388", "H -0.188 4.128 -2.211", "H -2.081 -1.785 2.431", "H -2.080 0.618 2.145", "H -0.101 1.256 2.447", "H -3.154 -1.427 1.380", "H -0.838 0.836 -0.503", "H -1.138 -0.963 0.545"], "saddle 9": ["N 1.615 1.033 -1.697", "Si -0.265 0.731 -1.642", "F -0.458 1.035 -3.228", "F -0.376 2.182 -0.897", "N -2.137 0.499 -1.340", "Si -3.148 -0.432 -2.540", "O 0.337 -0.368 3.462", "P 0.038 -0.736 1.956", "O -0.570 0.375 1.183", "O -0.839 -2.019 2.117", "O 1.388 -1.256 1.316", "O -1.799 -2.686 -0.191", "O 2.906 0.866 0.931", "O 1.969 1.746 3.415", "O -0.072 -0.896 -1.403", "H 2.058 1.011 -0.757", "H 1.826 1.960 -2.085", "H -2.200 0.088 -0.396", "H -4.344 -0.905 -1.815", "H -3.498 0.541 -3.592", "H -2.340 -1.545 -3.062", "H 2.120 0.354 -2.277", "H 3.869 0.756 0.934", "H 2.037 -0.514 1.111", "H 0.804 -1.260 -1.206", "H -1.250 -2.348 1.243", "H -1.696 -3.614 -0.453", "H 2.629 1.795 4.125", "H 2.681 1.314 1.780", "H 0.927 0.438 3.545", "H 1.507 2.601 3.439", "H -2.555 1.433 -1.230", "H -1.164 -2.179 -0.747"]}, "notes_on_the_results": {"doubts": ["For saddle 1: the surface is so flat that the vibrations don't confirm it as a saddle."]}, "run_times": ["search by a learned potential (OrbMol-v2) plus a model of solvation (33 atoms): 815 s on 32 vCPUs (AMD EPYC).", "convergence of saddles, with the descents to their ends, by B3LYP-D4 in C-PCM water, in PySCF, 10 runs (33 atoms): 535 to 1,512 s each on 16 vCPUs (AMD EPYC, Intel Xeon).", "relaxation of the lowest candidates by B3LYP-D4 in C-PCM water, in PySCF, 16 runs (33 atoms): 68 to 1,323 s each on 16 vCPUs (AMD EPYC, Intel Xeon).", "vibrations by B3LYP-D4 in C-PCM water, in PySCF, 19 runs (33 atoms): 893 to 2,256 s each on 32 vCPUs (AMD EPYC, Intel Xeon).", "def2-TZVPD single points in PySCF, in four functionals in SMD water, and in ωB97M-V also in C-PCM and a vacuum, 22 runs (33 atoms): 864 to 1,481 s each on 8 vCPUs (AMD EPYC, Intel Xeon).", "search by a learned potential (OrbMol-v2) plus a model of solvation, 4 runs (12 to 21 atoms): 94 to 1,065 s each on 16 vCPUs (AMD EPYC, Intel Xeon).", "relaxation of the lowest candidates by B3LYP-D4 in C-PCM water, in PySCF, 4 runs (7 to 13 atoms): 19 to 280 s each on 4 vCPUs (AMD EPYC).", "vibrations by B3LYP-D4 in C-PCM water, in PySCF, 3 runs (7 to 12 atoms): 32 to 238 s each on 4 vCPUs (AMD EPYC).", "relaxation of the lowest candidates by B3LYP-D4 in C-PCM water, in PySCF, 2 runs (21 atoms): 169 to 338 s each on 8 vCPUs (AMD EPYC).", "vibrations by B3LYP-D4 in C-PCM water, in PySCF, 3 runs (13 to 21 atoms): 142 to 357 s each on 16 vCPUs (AMD EPYC, Intel Xeon).", "def2-TZVPD single points in PySCF, in four functionals in SMD water, and in ωB97M-V also in C-PCM and a vacuum, 6 runs (7 to 21 atoms): 45 to 501 s each on 4 vCPUs (AMD EPYC, Intel Xeon).", "search by a learned potential (OrbMol-v2) plus a model of solvation, 2 runs (7 to 8 atoms): 22 to 161 s each on 4 vCPUs (AMD EPYC)."]}